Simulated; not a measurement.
{"formula": "Sc4Zr3O12", "space_group": "P1", "property": "effective masses", "method": {"name": "r²SCAN without spin–orbit coupling or phonons, as the bare bands' conductivity masses, averaged over each edge's carriers at 300 K", "program": "The DFT code and BoltzTraP2 26.3.1"}, "notes": ["A carrier's mass is the harmonic mean over directions.", "The distance to the next band is the least at one k-point, among the states within 0.1 eV of the edge.", "Coordinates of k are in the reciprocal axes of the conventional cell.", "The remaining notes are on the crystal's structure and ground state.", "The gap in r²SCAN is typically 20 to 30% too narrow, by our tests."], "caution": "Some of these results are doubtful; see the notes after them.", "structure": {"cell": {"a": 6.148, "b": 6.172, "c": 12.327, "alpha": 99.58, "beta": 99.46, "gamma": 99.53}, "sites": [["Sc", "1a", 0, 0, 0], ["Sc", "1a", -0.0036, 1.0004, 0.4964], ["Sc", "1a", 0.2786, 0.214, 0.3143], ["Sc", "1a", 0.4565, 0.7519, 0.9606], ["Sc", "1a", 0.5304, 0.2878, 0.0876], ["Sc", "1a", 0.5275, 0.2788, 0.5841], ["Sc", "1a", 0.7449, 0.9214, 0.7268], ["Sc", "1a", 0.816, 0.4629, 0.3524], ["Zr", "1a", 0.1322, 0.5998, 0.6533], ["Zr", "1a", 0.1349, 0.6007, 0.1558], ["Zr", "1a", 0.2754, 0.2128, 0.8136], ["Zr", "1a", 0.4465, 0.7428, 0.4632], ["Zr", "1a", 0.7478, 0.9195, 0.2256], ["Zr", "1a", 0.8236, 0.4719, 0.8517], ["O", "1a", 0.0364, 0.6647, 0.9961], ["O", "1a", 0.0547, 0.667, 0.4943], ["O", "1a", 0.0765, 0.9292, 0.2027], ["O", "1a", 0.08, 0.9204, 0.7092], ["O", "1a", 0.1988, 0.286, 0.1084], ["O", "1a", 0.1977, 0.2773, 0.617], ["O", "1a", 0.2158, 0.5406, 0.8192], ["O", "1a", 0.2352, 0.5471, 0.3163], ["O", "1a", 0.3167, 0.0249, 0.4445], ["O", "1a", 0.3166, 0.0271, 0.9418], ["O", "1a", 0.4545, 0.7101, 0.1262], ["O", "1a", 0.4558, 0.7009, 0.6283], ["O", "1a", 0.5606, 0.1808, 0.2462], ["O", "1a", 0.5592, 0.1841, 0.7476], ["O", "1a", 0.559, 0.4283, 0.4488], ["O", "1a", 0.5593, 0.4272, 0.9443], ["O", "1a", 0.707, 0.7851, 0.3674], ["O", "1a", 0.7129, 0.7837, 0.8648], ["O", "1a", 0.7196, 0.0301, 0.0673], ["O", "1a", 0.7156, 0.0203, 0.5669], ["O", "1a", 0.811, 0.5082, 0.6855], ["O", "1a", 0.81, 0.5276, 0.1884], ["O", "1a", 0.9563, 0.1883, 0.8686], ["O", "1a", 0.957, 0.1844, 0.3671]], "relaxed_in": "r²SCAN", "starting_structure": "a calculated one from the Materials Project"}, "values": {"electron_mass_mₑ": 4.8, "electron_masses_by_direction_mₑ": {"at 21° from [10−1]": 3.8, "at 18° from b": 4.3, "at 20° from [111]": 7.6}, "electron_density_of_states_mass_mₑ": 4.9, "effective_density_of_conduction_states_at_300_K_per_cm3": 2.8e+20, "conduction_bottom_at": "zone-boundary point k = (0.5, −0.5, 0)", "distance_to_the_next_conduction_band_eV": 0.03, "hole_mass_mₑ": 5.7, "hole_masses_by_direction_mₑ": {"at 11° from [110]": 3.3, "at 7° from c": 8.3, "at 8° from [1−10]": 9.6}, "hole_density_of_states_mass_mₑ": 9.0, "effective_density_of_valence_states_at_300_K_per_cm3": 6.8e+20, "valence_top_at": "near k = (0.33, −0.24, 0.19)", "distance_to_the_next_valence_band_eV": 0.04}, "ground_state": {"method": "r²SCAN", "program": "dft", "energy_above_hull_meV_per_atom": 20, "magnetic_order": "none"}, "notes_on_the_results": {"on_the_method": {"known_error": "We have no test on bands as narrow as its electrons' and holes', whose masses depend strongly on the functional, and whose real carriers often hop as small polarons."}}, "run_times": {"this_property": ["r²SCAN single point with band energies, 6 runs (38 atoms, 24 k-points): from 13 s (bands at 2 k-points) to 5.0 min (bands at 320 k-points) on 16 vCPUs (AMD EPYC), summing to 14 min.", "BoltzTraP2, band interpolation and Boltzmann transport (38 atoms, 15 bands, 361 irreducible k-points): 11 s on 4 vCPUs (Intel Xeon).", "Together these used 3.7 vCPU-hours."]}}